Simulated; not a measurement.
{"material": "amorphous Al₁O₁.₀₉N₀.₂₇ on GaN", "family": "amorphous insulators on GaN and silicon carbide", "design": {"channel": "GaN", "host": "Al", "guest": null, "share": 0.5, "nitrogen": 0.2}, "what": "one cell of amorphous Al₁O₁.₀₉N₀.₂₇", "formula": "Al55N15O60", "method": "Quenched from the melt with the learned potential PET-MAD, which also gave the vibrations, and relaxed with its cell in r²SCAN (our DFT code). The gap with vibrations is from one snapshot, so its difference from the gap at rest is noisy. A gap is at Γ. It passes over one filled level for every 20 anions, and up to as many empty ones that are spread over fewer than ten atoms. Our DFT code is version 0.2.0, and VASP is version 6.6.1, in our patched build r10. PET-MAD gives forces in two ways, as the gradient of its energy and by a quicker direct prediction, which needn't agree with it. This cell was quenched with the gradient, and the glasses in the method's own check against measurements with the direct forces. The optical permittivity is from r²SCAN in VASP.", "check_against_measurements": {"summary": "Barriers for holes were compared with 18 photoemission values from three groups, mostly of simple oxides on GaN. A change of insulator within one group's values was 0.63 eV off, against 1.03 eV for predicting no change, but among the metal oxides alone it was hardly better than predicting no change. Barriers for electrons failed the same check (1.6 eV off, no better than no change), and oxynitrides, the interface's own dipole and the other properties are unchecked.", "properties": {"barrier for holes": {"bar": "missed, with an error in a change of 0.63 eV, where 0.5 was allowed and predicting no change gives 1.03", "least_change_taken_as_resolved": "0.65 eV"}}, "failed": {"barrier for electrons": "an error in a change of 1.63 eV, against a bar of 0.50 and 1.60 for predicting no change"}}, "known_limit": "Against 12 measured cases on GaN and SiC, ten of this method's conduction edges were within about 0.8 eV, as often high as low. MgO's was about 3 eV too low, and that of an oxide of Al and Ti 1.5 eV too high. So a change in the barrier for electrons between insulators was no better than predicting none.", "caveats": ["By our own rule, a cell is partly crystallised if its cations' strongest Bragg peak is over half a perfect crystal's. Glassy ones have 0.15 to 0.4 of it, and some lie between.", "The hybrid's gaps of these glasses can miss those of real films by about 2 eV either way. Silica's is 9.9 eV against a measured 8.9 (Afanas'ev and Stesmans, 2000), and MgO's barriers on GaN are 2.3 eV for holes and 0.1 for electrons, against a measured 1.2 and 2.8 (Supardan and colleagues, 2019)."], "quench_ps": 13.8, "partly_crystallised": false, "density_g_cm3": 2.839, "optical_permittivity_zz": 2.913, "gap_ev": {"r2scan": 3.292, "hse06": 4.159, "dielectric_dependent_pbe0": 5.713, "dielectric_dependent_pbe0_with_vibrations": 5.495}, "cations": {"Al": {"anions_around": 4.236, "median_bond_angstrom": 1.812}}, "largest_force_left_ev_angstrom": 0.028, "structure_from_learned_potential": {"lattice_angstrom": [[11.571, 0.0, 0.0], [0.0, 11.571, 0.0], [0.0, 0.0, 11.571]], "sites_fractional": [["Al", 0.4832, 0.7472, 0.1915], ["Al", 0.7509, 0.5221, 0.6601], ["Al", 0.2734, 0.05, 0.6048], ["O", 0.4346, 0.6208, 0.1415], ["O", 0.0289, 0.341, 0.6469], ["Al", 0.8637, 0.9263, 0.1452], ["Al", 0.674, 0.3352, 0.2716], ["Al", 0.9652, 0.6729, 0.2915], ["N", 0.2734, 0.1895, 0.675], ["N", 0.1769, 0.0322, 0.9003], ["O", 0.158, 0.3721, 0.3028], ["Al", 0.2221, 0.167, 0.8291], ["O", 0.8919, 0.3019, 0.8714], ["O", 0.0992, 0.2557, 0.847], ["O", 0.0191, 0.4064, 0.0841], ["N", 0.2981, 0.7765, 0.5172], ["O", 0.1133, 0.6668, 0.5632], ["Al", 0.0223, 0.0794, 0.5514], ["Al", 0.8823, 0.2, 0.1691], ["N", 0.2472, 0.4131, 0.5383], ["Al", 0.1675, 0.3692, 0.1468], ["N", 0.7604, 0.3459, 0.6488], ["O", 0.637, 0.7149, 0.239], ["O", 0.0659, 0.6796, 0.1617], ["O", 0.1551, 0.7944, 0.7611], ["Al", 0.2691, 0.4424, 0.3873], ["O", 0.8544, 0.5938, 0.2284], ["O", 0.0502, 0.5913, 0.3837], ["O", 0.3391, 0.8249, 0.8955], ["Al", 0.4959, 0.3999, 0.4723], ["O", 0.8207, 0.5139, 0.7987], ["O", 0.5583, 0.1636, 0.7641], ["O", 0.2938, 0.6084, 0.723], ["Al", 0.0081, 0.7711, 0.7828], ["O", 0.8775, 0.5244, 0.5659], ["O", 0.7761, 0.7532, 0.8473], ["Al", 0.2323, 0.9113, 0.8233], ["O", 0.5158, 0.9429, 0.5743], ["O", 0.5079, 0.2836, 0.5755], ["Al", 0.6641, 0.9764, 0.5373], ["Al", 0.8243, 0.886, 0.9249], ["O", 0.7552, 0.0145, 0.8572], ["Al", 0.6105, 0.7935, 0.3712], ["Al", 0.5222, 0.458, 0.8277], ["O", 0.9297, 0.7244, 0.6639], ["O", 0.4324, 0.2371, 0.142], ["O", 0.7565, 0.9205, 0.6478], ["Al", 0.3252, 0.1897, 0.0372], ["Al", 0.8775, 0.8776, 0.3955], ["Al", 0.0844, 0.9919, 0.0219], ["O", 0.3896, 0.047, 0.0629], ["Al", 0.1767, 0.6749, 0.4183], ["Al", 0.1, 0.8339, 0.1952], ["Al", 0.7883, 0.7742, 0.6922], ["N", 0.9313, 0.1222, 0.6703], ["Al", 0.8513, 0.0112, 0.7366], ["O", 0.9393, 0.9391, 0.016], ["O", 0.5191, 0.9507, 0.8531], ["Al", 0.9752, 0.2469, 0.755], ["O", 0.6141, 0.0659, 0.0263], ["O", 0.2405, 0.6327, 0.9619], ["N", 0.7187, 0.9095, 0.4021], ["N", 0.9999, 0.9808, 0.4255], ["Al", 0.4313, 0.2426, 0.7229], ["O", 0.636, 0.1913, 0.2496], ["Al", 0.0278, 0.2759, 0.9812], ["O", 0.4073, 0.3948, 0.7482], ["Al", 0.048, 0.2916, 0.3763], ["Al", 0.7643, 0.3651, 0.8163], ["O", 0.9896, 0.6798, 0.9113], ["Al", 0.4708, 0.892, 0.7188], ["Al", 0.4095, 0.6688, 0.44], ["O", 0.3303, 0.9514, 0.7085], ["O", 0.3015, 0.0024, 0.458], ["O", 0.5512, 0.7311, 0.4972], ["Al", 0.1724, 0.2927, 0.5952], ["O", 0.5865, 0.4185, 0.1711], ["N", 0.7734, 0.5586, 0.0362], ["O", 0.1356, 0.9829, 0.597], ["O", 0.5847, 0.9921, 0.2284], ["Al", 0.1631, 0.9155, 0.4559], ["O", 0.3529, 0.2146, 0.8903], ["N", 0.3046, 0.43, 0.1131], ["O", 0.1761, 0.2371, 0.0658], ["O", 0.41, 0.3863, 0.3436], ["O", 0.4467, 0.5636, 0.914], ["Al", 0.4305, 0.3833, 0.1911], ["Al", 0.9974, 0.0564, 0.2877], ["O", 0.2916, 0.5928, 0.3642], ["N", 0.7543, 0.8362, 0.0732], ["Al", 0.6967, 0.0595, 0.3201], ["Al", 0.3476, 0.5568, 0.0405], ["Al", 0.9001, 0.3754, 0.5657], ["O", 0.952, 0.1644, 0.0431], ["O", 0.9317, 0.8993, 0.8032], ["O", 0.6418, 0.3634, 0.4187], ["Al", 0.1117, 0.6938, 0.0136], ["Al", 0.6601, 0.2627, 0.5499], ["O", 0.916, 0.3347, 0.4249], ["O", 0.008, 0.204, 0.2618], ["O", 0.1063, 0.1982, 0.4867], ["O", 0.7107, 0.6696, 0.6235], ["O", 0.4785, 0.7394, 0.7309], ["Al", 0.4044, 0.8862, 0.4623], ["O", 0.5042, 0.8404, 0.0701], ["Al", 0.6117, 0.0729, 0.8701], ["Al", 0.7511, 0.6836, 0.1427], ["Al", 0.6545, 0.4509, 0.0362], ["Al", 0.2255, 0.7193, 0.6443], ["O", 0.0885, 0.9909, 0.1839], ["N", 0.8387, 0.0565, 0.234], ["Al", 0.3433, 0.4855, 0.6381], ["O", 0.6017, 0.5259, 0.7194], ["N", 0.4492, 0.8058, 0.3318], ["Al", 0.8373, 0.6206, 0.901], ["O", 0.8084, 0.342, 0.184], ["Al", 0.8835, 0.4729, 0.1342], ["Al", 0.528, 0.118, 0.1489], ["Al", 0.6273, 0.9248, 0.0974], ["Al", 0.422, 0.926, 0.9752], ["N", 0.6322, 0.3751, 0.9067], ["O", 0.933, 0.8309, 0.2456], ["O", 0.8978, 0.7333, 0.4299], ["O", 0.1427, 0.8416, 0.0444], ["O", 0.1514, 0.8107, 0.3394], ["Al", 0.5547, 0.6437, 0.6264], ["N", 0.4568, 0.5417, 0.5371], ["Al", 0.9666, 0.64, 0.5303], ["O", 0.6829, 0.1207, 0.4829], ["Al", 0.3656, 0.6766, 0.8442]]}, "structure_after_r2scan": {"lattice_angstrom": [[11.607, 0.185, 0.34], [0.185, 11.605, -0.037], [0.34, -0.037, 11.538]], "sites_fractional": [["Al", 0.504, 0.7254, 0.1834], ["Al", 0.7474, 0.5234, 0.6592], ["Al", 0.2818, 0.0464, 0.5992], ["O", 0.4952, 0.6009, 0.097], ["O", 0.0257, 0.3384, 0.6523], ["Al", 0.8569, 0.9286, 0.1496], ["Al", 0.6777, 0.3383, 0.2705], ["Al", 0.9652, 0.6729, 0.2907], ["N", 0.2743, 0.1869, 0.6691], ["N", 0.1627, 0.04, 0.897], ["O", 0.1606, 0.37, 0.307], ["Al", 0.2192, 0.1662, 0.8241], ["O", 0.8741, 0.2981, 0.8752], ["O", 0.1014, 0.2676, 0.8492], ["O", 0.0269, 0.41, 0.0867], ["N", 0.3036, 0.7749, 0.5129], ["O", 0.1123, 0.6751, 0.5553], ["Al", 0.0258, 0.0752, 0.5471], ["Al", 0.8902, 0.2003, 0.1673], ["N", 0.2464, 0.4121, 0.5426], ["Al", 0.1769, 0.3841, 0.1526], ["N", 0.7567, 0.3478, 0.6522], ["O", 0.6493, 0.6981, 0.2405], ["O", 0.0742, 0.6843, 0.1657], ["O", 0.1517, 0.797, 0.7613], ["Al", 0.2685, 0.4372, 0.3902], ["O", 0.866, 0.5945, 0.2197], ["O", 0.0506, 0.5917, 0.3807], ["O", 0.3336, 0.8263, 0.8965], ["Al", 0.4969, 0.3964, 0.471], ["O", 0.8114, 0.517, 0.7967], ["O", 0.5576, 0.1632, 0.764], ["O", 0.2834, 0.6098, 0.7189], ["Al", 0.0049, 0.7678, 0.7836], ["O", 0.8793, 0.5233, 0.5661], ["O", 0.7721, 0.7561, 0.852], ["Al", 0.2226, 0.9121, 0.8315], ["O", 0.5235, 0.9419, 0.5895], ["O", 0.509, 0.2833, 0.5759], ["Al", 0.6675, 0.977, 0.5422], ["Al", 0.8204, 0.8892, 0.9273], ["O", 0.7492, 0.0134, 0.8565], ["Al", 0.6168, 0.7831, 0.3668], ["Al", 0.5175, 0.4574, 0.8195], ["O", 0.9276, 0.7179, 0.6694], ["O", 0.4315, 0.2325, 0.1346], ["O", 0.7656, 0.9212, 0.6444], ["Al", 0.3298, 0.1792, 0.0322], ["Al", 0.8697, 0.877, 0.4037], ["Al", 0.0651, 0.0109, 0.0222], ["O", 0.3647, 0.035, 0.0591], ["Al", 0.172, 0.6739, 0.4071], ["Al", 0.0969, 0.8402, 0.1919], ["Al", 0.785, 0.7744, 0.6955], ["N", 0.9457, 0.1189, 0.6808], ["Al", 0.8549, 0.0112, 0.7364], ["O", 0.9271, 0.9488, 0.0154], ["O", 0.5157, 0.9476, 0.8566], ["Al", 0.9736, 0.2464, 0.7669], ["O", 0.6016, 0.065, 0.0272], ["O", 0.2431, 0.6363, 0.9691], ["N", 0.7098, 0.9065, 0.3991], ["N", 0.963, 0.9928, 0.4347], ["Al", 0.4286, 0.2405, 0.7233], ["O", 0.6336, 0.1971, 0.2565], ["Al", 0.0582, 0.2779, 0.9956], ["O", 0.4026, 0.394, 0.7473], ["Al", 0.0496, 0.2853, 0.3754], ["Al", 0.7542, 0.37, 0.8238], ["O", 0.9864, 0.6777, 0.9135], ["Al", 0.4642, 0.8913, 0.7276], ["Al", 0.4061, 0.6603, 0.4323], ["O", 0.3233, 0.9497, 0.711], ["O", 0.34, 0.9917, 0.4582], ["O", 0.5454, 0.7428, 0.5009], ["Al", 0.1703, 0.2898, 0.5942], ["O", 0.586, 0.4143, 0.1772], ["N", 0.7709, 0.5604, 0.0371], ["O", 0.1491, 0.98, 0.567], ["O", 0.5805, 0.9995, 0.2339], ["Al", 0.2162, 0.8983, 0.4491], ["O", 0.35, 0.2075, 0.8825], ["N", 0.3142, 0.4492, 0.129], ["O", 0.192, 0.2533, 0.0692], ["O", 0.4112, 0.3765, 0.347], ["O", 0.436, 0.5675, 0.895], ["Al", 0.4345, 0.3758, 0.1932], ["Al", 0.9834, 0.0565, 0.2961], ["O", 0.2916, 0.5872, 0.3614], ["N", 0.7511, 0.8394, 0.0793], ["Al", 0.6936, 0.062, 0.3249], ["Al", 0.3594, 0.5584, 0.033], ["Al", 0.9006, 0.3724, 0.5725], ["O", 0.9778, 0.1626, 0.0432], ["O", 0.9291, 0.8969, 0.8038], ["O", 0.6463, 0.3654, 0.4199], ["Al", 0.1073, 0.6978, 0.013], ["Al", 0.6636, 0.2661, 0.5529], ["O", 0.918, 0.3316, 0.4311], ["O", 0.0078, 0.2012, 0.2622], ["O", 0.1117, 0.1962, 0.4835], ["O", 0.7054, 0.6751, 0.6272], ["O", 0.4657, 0.7387, 0.7275], ["Al", 0.4348, 0.8675, 0.4756], ["O", 0.5031, 0.8358, 0.0748], ["Al", 0.6046, 0.0703, 0.8693], ["Al", 0.7655, 0.6858, 0.1395], ["Al", 0.6217, 0.4909, 0.0423], ["Al", 0.2207, 0.7207, 0.6386], ["O", 0.0776, 0.993, 0.1847], ["N", 0.833, 0.0645, 0.2306], ["Al", 0.3393, 0.4838, 0.6382], ["O", 0.5948, 0.523, 0.7056], ["N", 0.456, 0.7818, 0.3251], ["Al", 0.8333, 0.6204, 0.8991], ["O", 0.8154, 0.3406, 0.1854], ["Al", 0.8798, 0.4701, 0.1264], ["Al", 0.5413, 0.1304, 0.1593], ["Al", 0.6178, 0.9265, 0.1014], ["Al", 0.4164, 0.9169, 0.9805], ["N", 0.6194, 0.3975, 0.9162], ["O", 0.9287, 0.8324, 0.247], ["O", 0.894, 0.7318, 0.4328], ["O", 0.1276, 0.8463, 0.0346], ["O", 0.1586, 0.8161, 0.3346], ["Al", 0.55, 0.645, 0.6228], ["N", 0.4559, 0.5431, 0.5314], ["Al", 0.9663, 0.6388, 0.5304], ["O", 0.6838, 0.1202, 0.4851], ["Al", 0.3521, 0.6787, 0.8372]]}, "run_times": ["r²SCAN and HSE06 on the channel's crystal in our DFT code (4 atoms): 11 s on 16 vCPUs (Intel Xeon).", "melt and quench of the insulator on the channel with PET-MAD, 10 runs (311 atoms): 803 to 2,347 s each on 16 vCPUs (AMD EPYC, Intel Xeon).", "r²SCAN relaxation of the stack in our DFT code, 10 runs (401 atoms): 290 to 857 s each on 16 vCPUs (AMD EPYC, Intel Xeon).", "melt, quench and vibrations of the glass with PET-MAD, on its energy's gradient, 6 runs (130 atoms): 3,386 to 4,934 s each on 4 vCPUs (Intel Xeon).", "r²SCAN relaxation of the glass in our DFT code, 6 runs (130 atoms): 61 to 313 s each on 16 vCPUs (AMD EPYC, Intel Xeon).", "levels of the glass in our DFT code, once with HSE06 and twice with dielectric-dependent PBE0, 6 runs (130 atoms): 132 to 241 s each on 16 vCPUs (AMD EPYC)."]}